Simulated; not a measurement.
{"formula": "MgNiTiO(PO4)2", "space_group": "Pnma", "property": "effective masses", "method": {"name": "r²SCAN+U without spin–orbit coupling or phonons, as the bare bands' conductivity masses, averaged over each edge's carriers at 300 K", "program": "The DFT code and BoltzTraP2 26.3.1"}, "notes": ["A carrier's mass is the harmonic mean over directions.", "The distance to the next band is the least at one k-point, among the states within 0.1 eV of the edge.", "A density-of-states mass is that of one band with both spins which would hold as many carriers.", "The moments are held in their order, which a real crystal may have lost at 300 K. Another order, even of nearly the same energy, can halve or double a heavy mass.", "Values are capped at 50 mₑ. A heavier mass is only rough, and the interpolation's noise can make it far too light.", "These masses can depend strongly on the U, and with the same U two codes differed by a quarter in one of our tests. Real carriers in such a crystal may hop as small polarons, which are left out.", "Coordinates of k are in the reciprocal axes of the conventional cell.", "The remaining notes are on the crystal's structure and ground state.", "In our tests on oxides of divalent Mn or Ni, the gap in r²SCAN with a U was mostly too narrow, by up to 1.8 eV.", "r²SCAN+U can choose the wrong magnetic order, or give one to a crystal that really has none."], "caution": "Some of these results are doubtful; see the notes after them.", "values": {"electron_mass_mₑ": 14, "electron_masses_by_direction_mₑ": {"along b": 5.2, "along a": "over 50", "along c": "over 50"}, "electron_density_of_states_mass_mₑ": 15, "effective_density_of_conduction_states_at_300_K_per_cm3": 1.4e+21, "conduction_bottom_at": "near k = (0, 0.3, 0)", "distance_to_the_next_conduction_band_of_its_spin_eV": 0.0, "distance_to_the_conduction_bottom_of_the_other_spin_eV": 0.02, "hole_mass_mₑ": 5.5, "hole_masses_by_direction_mₑ": {"along b": 2.2, "along a": 19, "along c": 28}, "hole_density_of_states_mass_mₑ": 4.9, "effective_density_of_valence_states_at_300_K_per_cm3": 2.8e+20, "valence_top_at": "Γ", "distance_to_the_next_valence_band_of_its_spin_eV": 0.0, "distance_to_the_valence_top_of_the_other_spin_eV": 0.2}, "structure": {"cell": {"a": 14.089, "b": 6.283, "c": 7.351}, "sites": [["Mg", "4c", 0.1905, 0.25, 0.0444], ["Ni", "4a", 0, 0, 0], ["Ti", "4c", 0.1181, 0.25, 0.6424], ["P", "4c", 0.3086, 0.25, 0.6229], ["P", "4c", 0.4287, 0.25, 0.142], ["O", "4c", 0.0058, 0.25, 0.5052], ["O", "4c", 0.0683, 0.25, 0.8689], ["O", "4c", 0.2328, 0.25, 0.4717], ["O", "4c", 0.2461, 0.25, 0.7967], ["O", "4c", 0.4759, 0.25, 0.3288], ["O", "8d", 0.1329, 0.5433, 0.1162], ["O", "8d", 0.1368, 0.5581, 0.6191]], "relaxed_in": "r²SCAN+U (U = 2.4 eV on Ni and 1.4 eV on Ti)", "starting_structure": "a calculated one from the Materials Project"}, "ground_state": {"method": "r²SCAN+U", "program": "dft", "energy_above_hull_meV_per_atom": 37, "magnetic_order": "ferromagnetic", "kind_of_order_is_decided_in_this_method": false}, "notes_on_the_results": {"notes": ["Electrons, whose edge lies at a point near k = (0, 0.3, 0): 5.24 mₑ along b, 67 along a and 180 along c, with a harmonic mean of 14.2. Their density-of-states mass, that of one band with both spins which would hold as many carriers as all their valleys do, is 14.6 mₑ. At the edge's own wavevector, the next band of its spin lies 0.03 eV higher. Among the states within 0.1 eV of the edge, that vertical distance falls to zero. The other spin's edge lies about 0.02 eV higher.", "The remaining notes are on the crystal's structure and ground state.", "The crystal's relaxation moved far from the starting structure.", "The magnetic order is undecided, since the lowest states are too close to rank with confidence."], "on_the_method": {"known_error": "We have no test on magnets or on bands as narrow as its electrons' and holes', whose masses depend strongly on the functional and the U, and whose real carriers often hop as small polarons."}}, "run_times": {"this_property": ["r²SCAN+U single point with band energies, 11 runs (56 atoms, 64 k-points, spin-polarised): from 26 s (bands at 1 k-point) to 4.5 min (bands at 146 k-points) on 16 vCPUs, summing to 28 min.", "BoltzTraP2, band interpolation and Boltzmann transport (56 atoms, 34 bands, 592 irreducible k-points): 12 s on 4 vCPUs (AMD EPYC).", "Together these used 7.4 vCPU-hours."]}}